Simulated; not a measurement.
{"formula": "Cu3Mn(PO4)4", "space_group": "Pm", "property": "magnetic moments under pressure", "method": {"name": "r²SCAN+U (U = 1.7 eV on Mn), from cells of slightly less and more volume with the shape and atoms relaxed, at 0 K", "program": "dft", "known_error": "In our tests of r²SCAN on three strongly magnetic metals, the net moment's fall with pressure was within 12% of the measured one in two of them, but three times too small in YFe₂, and in 29 crystals whose d ln m/d ln V was 1 or more, another meta-GGA found no magnetic order in half, and typically differed by a factor of two in the rest."}, "notes": ["The remaining notes are on the crystal's structure and ground state.", "r²SCAN binds monovalent Cu in oxides too weakly against divalent Cu and the metal, by about 0.1 eV for each Cu atom in our test against measurement. So it makes Cu₂O unstable against CuO and Cu, though the real one is stable.", "r²SCAN+U can choose the wrong magnetic order, or give one to a crystal that really has none."], "caution": "Some of these results are doubtful; see the notes after them.", "structure": {"cell": {"a": 5.135, "b": 5.955, "c": 9.879, "beta": 92.03}, "sites": [["Cu", "1a", 0, 0, 0], ["Cu", "1a", 0.2352, 0, 0.4997], ["Cu", "1b", 0.5006, 0.5, 0.8755], ["Mn", "1b", 0.7923, 0.5, 0.3861], ["P", "1a", 0.4185, 0, 0.8026], ["P", "1a", 0.8101, 0, 0.2947], ["P", "1b", 0.3229, 0.5, 0.576], ["P", "1b", 0.9384, 0.5, 0.076], ["O", "1a", 0.1066, 0, 0.3264], ["O", "1a", 0.1262, 0, 0.8283], ["O", "1a", 0.4498, 0, 0.6481], ["O", "1a", 0.7798, 0, 0.1393], ["O", "1b", 0.2786, 0.5, 0.7287], ["O", "1b", 0.6129, 0.5, 0.5513], ["O", "1b", 0.6419, 0.5, 0.0485], ["O", "1b", 0.9868, 0.5, 0.2297], ["O", "2c", 0.0776, 0.3009, 0.0096], ["O", "2c", 0.167, 0.3048, 0.5061], ["O", "2c", 0.5695, 0.1983, 0.8677], ["O", "2c", 0.673, 0.2023, 0.356]], "relaxed_in": "r²SCAN+U (U = 1.7 eV on Mn)", "starting_structure": "a calculated one from the Alexandria database"}, "values": {"log_moment_slope_with_log_volume": -0.18, "hydrostatic_bulk_modulus_GPa": 27.4}, "ground_state": {"method": "r²SCAN+U", "program": "dft", "energy_above_hull_meV_per_atom": 70, "magnetic_order": "ferromagnetic", "kind_of_order_is_decided_in_this_method": false}, "notes_on_the_results": {"notes": ["With 2% less and more volume (steps of 0.02 in ln V), and the shape and atoms relaxed, in the same magnetic order, the pressure changes by +0.58 and −0.51 GPa, which is a bulk modulus of 27.4 GPa. Each 1% of volume changes a by 0.73%, b by 0.11% and c by 0.17%, and the angles too.", "The integral of the spin density's size, which is 0.18 μB per atom, changes by +0.55% when squeezed and by −0.17% when stretched, so d ln m/d ln V is −0.18. The net moment changes by −0.002 and +0.004 μB per formula unit.", "In this method a strain lowers the structure's energy, so it is mechanically unstable, and these results are for it with its symmetry kept.", "The remaining notes are on the crystal's structure and ground state.", "The magnetic order is undecided, since the lowest states are too close to rank with confidence.", "The crystal comes out as a metal with its U, which suits insulators: a U favours moments, and an order of charges or orbitals that would open a gap can be missed."]}, "run_times": {"this_property": ["r²SCAN+U relaxation in a fixed cell, 9 runs (24 atoms, 300 k-points, spin-polarised): from 2.3 min (3 steps) to 5.2 min (6 steps) on 16 vCPUs (AMD EPYC), summing to 31 min."]}}